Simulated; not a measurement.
{"formula": "MgZnO2", "space_group": "Pna2_1", "property": "Seebeck coefficient against doping and temperature", "of": {"carriers": "holes"}, "method": {"name": "Boltzmann equation at a constant relaxation time, on r²SCAN's bands with spin–orbit coupling", "program": "The DFT code and BoltzTraP2 26.3.1", "known_error": "In our only tests with gaps over 1 eV in r²SCAN, on three oxides and TiCoSb, whose gaps reach 2.2 eV, it fell short of all 14 measured coefficients, typically by a third."}, "notes": ["BoltzTraP2 interpolated the bands from 110 k-points that symmetry leaves distinct, and misses further points near the edges by about 2 meV.", "Each mass is that of one parabolic band with as many holes and the same conductivity or Seebeck coefficient.", "The values without an axis are for grains of all orientations side by side.", "While one sign of carrier conducts, the coefficient depends on how the relaxation time changes with energy, and not on its length. The second set of values has scattering in proportion to the density of states, which in doped crystals missed measurements by more, nearly always falling short, and sometimes had the wrong sign.", "Doping only moves the Fermi level in the static crystal's bands, which is crude at 10²¹ per cm³. Phonon drag and polarons are left out, and whether the crystal can be so doped or so heated isn't calculated.", "The remaining notes are on the crystal's structure and ground state.", "The gap in r²SCAN is typically 20 to 30% too narrow, by our tests."], "caution": "Some of these results are doubtful; see the notes after them.", "structure": {"cell": {"a": 5.644, "b": 6.494, "c": 5.154}, "sites": [["Mg", "4a", 0.0863, 0.1249, 0], ["Zn", "4a", 0.0825, 0.6251, -0.0002], ["O", "4a", 0.083, 0.1232, 0.6164], ["O", "4a", 0.0825, 0.6267, 0.6142]], "relaxed_in": "r²SCAN", "starting_structure": "a calculated one from the Alexandria database"}, "values": {"net_doping_per_cm3": [1e+18, 1e+19, 1e+20, 1e+21], "seebeck_coefficient_microvolt_per_K": {"300 K": [737, 539, 344, 164], "600 K": [826, 627, 429, 235], "900 K": [868, 669, 471, 274]}, "seebeck_coefficient_with_scattering_by_density_of_states_microvolt_per_K": {"300 K": [642, 445, 257, 112], "600 K": [760, 562, 365, 179], "900 K": [814, 616, 418, 224]}, "seebeck_coefficient_by_axis_microvolt_per_K": {"a": {"300 K": [747, 549, 353, 169], "600 K": [830, 632, 434, 238], "900 K": [868, 670, 472, 274]}, "b": {"300 K": [742, 543, 347, 160], "600 K": [816, 618, 419, 224], "900 K": [858, 660, 462, 265]}, "c": {"300 K": [725, 527, 334, 163], "600 K": [829, 630, 433, 241], "900 K": [874, 676, 478, 281]}}, "conductivity_over_relaxation_time_1e18_per_ohm_m_s": {"300 K": [0.007, 0.07, 0.69, 6.8], "600 K": [0.0061, 0.061, 0.61, 5.9], "900 K": [0.0051, 0.051, 0.51, 5.0]}, "conductivity_over_relaxation_time_by_axis_1e18_per_ohm_m_s": {"a": {"300 K": [0.0071, 0.071, 0.72, 7.2], "600 K": [0.0066, 0.066, 0.66, 6.5], "900 K": [0.0056, 0.056, 0.56, 5.5]}, "b": {"300 K": [0.006, 0.06, 0.6, 6.0], "600 K": [0.0051, 0.051, 0.51, 4.9], "900 K": [0.0041, 0.041, 0.41, 3.9]}, "c": {"300 K": [0.0078, 0.077, 0.76, 7.0], "600 K": [0.0066, 0.066, 0.66, 6.4], "900 K": [0.0057, 0.057, 0.56, 5.5]}}, "fermi_level_below_the_valence_band_top_eV": {"300 K": [-0.15, -0.09, -0.03, 0.05], "600 K": [-0.36, -0.24, -0.12, 0.01], "900 K": [-0.6, -0.42, -0.24, -0.06]}, "conductivity_mass_in_electron_masses": {"300 K": [4.0, 4.0, 4.1, 4.2], "600 K": [4.6, 4.6, 4.6, 4.8], "900 K": [5.5, 5.5, 5.5, 5.7]}, "seebeck_mass_in_electron_masses": {"300 K": [6.6, 6.6, 6.7, 7.0], "600 K": [6.5, 6.5, 6.5, 6.5], "900 K": [6.0, 6.0, 6.0, 6.0]}, "highest_power_factor_over_relaxation_time_1e10_W_per_m_K2_s": {"300 K": 18, "600 K": 33, "900 K": 37}, "doping_at_that_power_factor_per_cm3": {"300 K": 1e+21, "600 K": 1e+21, "900 K": 1e+21}, "seebeck_coefficient_at_that_power_factor_microvolt_per_K": {"300 K": 164, "600 K": 235, "900 K": 274}, "gap_of_these_bands_eV": 2.71}, "ground_state": {"method": "r²SCAN", "program": "dft", "energy_above_hull_meV_per_atom": 52, "magnetic_order": "none"}, "notes_on_the_results": {"notes": ["The bands have a gap of 2.71 eV, against a gap of 2.72 eV without spin–orbit coupling.", "Within 0.3 eV of their top, the valence bands have maxima at Γ (one valley), at Γ (one valley, shared by 2 bands, 0.02 eV lower), at the zone-boundary point k = (0, 0.5, 0) (one valley, shared by 2 bands, 0.23 eV lower), at the zone-boundary point k = (0, 0, 0.5) (one valley, 0.23 eV lower) and further off at other points. Here k is in the reciprocal axes of the conventional cell. Valleys with a barrier of under 15 meV between them count as one.", "The highest power factor is sought among the dopings of 10¹⁷ to 10²¹ per cm³ that give the coefficient the carriers' own sign, and leave the Fermi level within 0.5 eV of the gap. At 300, 600 and 900 K it is still rising at one of those limits."]}, "run_times": {"this_property": ["r²SCAN+SOC single point with band energies, 3 runs (16 atoms, 48 k-points): from 17 s (bands at 45 k-points) to 22 s (bands at 56 k-points) on 16 vCPUs (AMD EPYC), summing to 56 s.", "BoltzTraP2, band interpolation and Boltzmann transport (16 atoms, 26 bands, 110 irreducible k-points): 11 s on 4 vCPUs (AMD EPYC).", "BoltzTraP2, band interpolation and search for valleys (16 atoms, 26 bands, 110 irreducible k-points): 3 s on 4 vCPUs (AMD EPYC).", "Together these used 16 vCPU-minutes."]}}